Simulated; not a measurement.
{"formula": "RbBaInBr6", "space_group": "P-31c", "property": "electric field gradients and quadrupole couplings", "method": {"name": "r²SCAN+rVV10", "program": "dft", "known_error": "In our tests on 74 crystals, 83 quadrupole couplings of various elements lay typically 10% from the measured ones, and within 25% four times in five, though small ones can be far off."}, "notes": ["The gradients are for atoms at rest. Vzz is the tensor's principal value of largest size. A coupling is the size of eQVzz/h, for the isotope's tabulated quadrupole moment Q (Stone, IAEA, INDC(NDS)-0833, 2021).", "Spin–orbit coupling is left out, which can move the gradients at and beside In. In our tests it moved some heavy elements' by next to nothing, and Bi's in Bi₂Se₃ by over half.", "The remaining notes are on the crystal's structure and ground state.", "The gap of a halide in r²SCAN+rVV10 is typically 25 to 35% too narrow, by our tests."], "structure": {"cell": {"a": 7.852, "c": 13.095}, "sites": [["Rb", "2b", 0, 0, 0], ["Ba", "2c", "1/3", "2/3", 0.25], ["In", "2d", "2/3", "1/3", 0.25], ["Br", "12i", 0.0507, 0.3935, 0.6295]], "relaxed_in": "r²SCAN+rVV10", "starting_structure": "a calculated one from the Alexandria database"}, "values": {"sites": {"Rb": {"Vzz_1e21_V_per_m2": 0.96, "asymmetry": 0.0, "isotope": "87Rb", "quadrupole_coupling_size_MHz": 3.1, "highest_NQR_line_MHz": 1.55}, "Ba": {"Vzz_1e21_V_per_m2": 6.4, "asymmetry": 0.0, "isotope": "137Ba", "quadrupole_coupling_size_MHz": 36.5, "highest_NQR_line_MHz": 18.3}, "In": {"Vzz_1e21_V_per_m2": -0.3, "asymmetry": 0.0, "isotope": "115In", "quadrupole_coupling_size_MHz": 5.58, "highest_NQR_line_MHz": 0.931}, "Br": {"Vzz_1e21_V_per_m2": 23.8, "asymmetry": 0.31, "Vzz_axis": "towards a neighbouring In", "isotope": "79Br", "quadrupole_coupling_size_MHz": 178, "highest_NQR_line_MHz": 90.3}}}, "ground_state": {"method": "r²SCAN+rVV10", "program": "dft", "energy_above_hull_meV_per_atom": 79, "magnetic_order": "none"}, "notes_on_the_results": {"notes": ["By Löwdin's projections, Br's p orbital along the axis of Vzz holds 1.68 electrons, and the two across it 1.89 each on average. These counts move charge from anions to cations, so they compare only between sites with like neighbours, and to about 0.03 electron. In our tests such counts followed large changes of a gradient, but not always those of about 10%."]}, "run_times": {"this_property": ["r²SCAN+rVV10 single point with electric field gradients (18 atoms, 75 k-points): 18 s on 16 vCPUs (Intel Xeon).", "r²SCAN+rVV10 single point (18 atoms, 75 k-points): 16 s on 16 vCPUs (Intel Xeon).", "Together these used 9.1 vCPU-minutes."]}}